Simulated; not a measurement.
{"formula": "Li2CuCl4", "space_group": "C2/m", "property": "orbital make-up of the electronic states", "method": {"name": "r²SCAN+U (U = 3 eV on Cu), with Löwdin's projections of the states", "program": "our DFT code", "known_error": "In our tests on eleven compounds of Cr to Ni, VASP's U, which acts on other orbitals than our DFT code's, gave the d states 1 to 9 points more of the valence edge, in one made the lowest empty state another band's, and moved the d states' centre up by up to 0.4 eV and the anion's p down by up to 0.6 in the five where those were compared, while another choice of orbitals often changes a share by 10 to 60% of itself."}, "notes": ["Our DFT code projects the states on free atoms' orbitals, made orthogonal by Löwdin's method, and our own script averages over energy, so counts and shares are approximate.", "A shell's centre is the mean energy of the middle 80% of its filled states, over all its element's atoms, and its marks are the means around their 10% and 90% points. Its count includes its share of the bonds, so a formally empty shell has one too.", "Energies are from the valence-band top, and states are counted down to −12 eV, or −17 for Cl 3p. A shell may have gaps between its marks, so its centre is a mean and needn't be a level. Weight in a distant band can pull a mark far out, and the centre too.", "The U lowers the filled states of the shell that it acts on and raises the empty ones, so these figures depend on its size.", "The shares of the highest filled and the lowest empty state are means over any states that are degenerate with them. Those within 0.3 eV can differ, since a flatter band nearby can outweigh that state.", "The rest of the states lies in shells that aren't named, such as most elements' outer s, or in no orbital, as between the atoms. Most metals' empty p shells aren't projected on, so their neighbours' counts and shares take in part of that weight.", "The remaining notes are on the crystal's structure and ground state.", "In our tests on five chlorides and bromides, the gap in r²SCAN with a U was up to 1.5 eV too narrow.", "r²SCAN+U can choose the wrong magnetic order, or give one to a crystal that really has none."], "caution": "The crystal's structure or ground state is in some doubt; see the notes after the results.", "values": {"filled_shells": {"Cu 3d": {"electrons_per_atom": 9.3, "centre_eV": -3.25, "lower_mark_eV": -4.7, "upper_mark_eV": -1.5}, "Cl 3p": {"electrons_per_atom": 5.6, "centre_eV": -1.94, "lower_mark_eV": -3.8, "upper_mark_eV": -0.6}}, "shares_within_0.3_eV_of_the_valence_band_top_percent": {"Cl 3p": 82, "Cu 3d": 17, "the rest": 1}, "shares_within_0.3_eV_of_the_conduction_band_bottom_percent": {"Cu 3d": 55, "Cl 3p": 43, "the rest": 2}, "shares_of_the_highest_filled_state_percent": {"Cl 3p": 83, "Cu 3d": 16, "the rest": 1}, "shares_of_the_lowest_empty_state_percent": {"Cu 3d": 56, "Cl 3p": 41, "the rest": 2}}, "structure": {"cell": {"a": 7.347, "b": 9.919, "c": 3.683, "beta": 93.72}, "sites": [["Li", "4e", 0.25, 0.25, 0], ["Cu", "2c", 0, 0, 0.5], ["Cl", "4h", 0, 0.235, 0.5], ["Cl", "4i", 0.2379, 0, 0.9375]], "relaxed_in": "r²SCAN+U (U = 3 eV on Cu)", "starting_structure": "a calculated one, made by putting other elements into a structure from the Materials Project or the Crystallography Open Database and relaxing it with the learned potential PET-OMat"}, "ground_state": {"method": "r²SCAN+U", "program": "our DFT code", "energy_above_hull_meV_per_atom": 9, "magnetic_order": "antiferromagnetic"}, "notes_on_the_results": {"notes": ["The remaining notes are on the crystal's structure and ground state.", "The electrons with a U may settle in several states, and this is the lowest that a search found in this cell."]}, "run_times": {"this_property": ["Our DFT code, r²SCAN+U single point with density of states (14 atoms, 100 k-points, 800-point k-mesh for the density of states, spin-polarised): 50 s on 16 vCPUs (Intel Xeon)."]}}